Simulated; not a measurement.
{"material": "Zr₂Ni on Ge(111)", "family": "metallic compounds on silicon and germanium", "design": {"semiconductor": "Ge", "face": "(111)", "contact": "Zr2Ni"}, "name": "Zr₂Ni on Ge(111)", "semiconductor": "Ge", "semiconductor_face": "(111)", "contact": "Zr2Ni", "contact_structure": "relaxed from COD 1539772", "contact_space_group": "I4/mcm", "spin": "none, so any magnetic order is left out", "terminating_element": null, "segregated_element": null, "method": "Periodic cells of alternating semiconductor and contact, each with two interfaces and its own orientation of the contact, which takes the strain. The learned potential PET-MAD chose each cell's endings and arrangement. Our DFT code then relaxed all but the semiconductor's middle in r²SCAN (PAW, 480 eV). A barrier joins r²SCAN's Fermi level to the bulk's HSE06 band edges through the electrostatic potential in that middle, with spin–orbit coupling in the valence edge. It and the interface energy are means of the cell's two interfaces. The interface energy is against the bulk semiconductor and the strained contact, whose strain energy is the learned potential's, at the chemical potentials given, which are in the middle of any range that is left free, and against the pure element for any added atoms. That with no reservoir has each cell at the potentials that favour it least, of those that the two crystals allow. A relaxation has settled once its forces are under 0.12 eV/Å and the next step promises under 0.03 eV, or once they are under 0.35 eV/Å and two steps have gained under 0.03 eV.", "check_against_measurements": {"summary": "This method failed its comparison with measurements on such contacts. Against published barriers of 12 compound contacts on Si and Ge, half of them sputtered nitrides and most with one reading, it was 0.30 eV off (root mean square). The difference between two contacts was 0.36 eV off, which is worse than the 0.26 eV of predicting none, and had the right sign in only 7 of 18 pairs that differ by 0.2 eV or more. Three of the nitrides, including the worst miss, had an amorphous layer at the interface, which the calculation lacks, but it fails without them too. SiGe and interface energies are unchecked. So these values are this method's, and aren't known to be a real contact's.", "properties": {}}, "known_limit": "In the comparison with measurements, six of the seven contacts on Ge whose electron barriers were calculated under 0.35 eV measure 0.49 to 0.60 eV. So a low calculated electron barrier on Ge, or a high one for holes, is probably not a real contact's.", "notes": ["every interface is clean and at 0 K; the search lets the outer 3 to 4 Å of each crystal mix, which for a reactive metal can take up most or all of the contact, as that may be only 11 Å thick", "the search is short and can miss the lowest arrangement, and the barriers have no image lowering or band bending", "the k-mesh is shifted to leave out the zone's centre, so states at a band's very edge aren't sampled; a negative barrier means that the Fermi level lies in the band, and its size is rough", "VASP supplied the band edges' small steps from the k-mesh to the true extrema, and the spin–orbit shift"], "caution": "Some of these results are doubtful; see the notes after them.", "electron_barrier_eV": 0.53, "hole_barrier_eV": 0.12, "hse06_band_gap_eV": 0.65, "interface_energy_J_per_m2": -0.85, "interface_energy_with_no_reservoir_J_per_m2": -0.73, "values_are": "means over the cells", "cells_without_a_result": 0, "barrier_standard_error_eV": 0.1, "barrier_standard_error_is": "from the 0.14 eV by which such a contact's cells usually scatter", "chemical_potentials_against_the_elements_eV": {"Ge": 0.0, "Zr": -0.23, "Ni": -0.47}, "cells": [{"contact_face": "(110)", "contact_strains_percent": [1.2, 0.5], "area_angstrom2": 97.6, "formula": "Ge104Ni25Zr57", "electron_barrier_eV": 0.62, "hole_barrier_eV": 0.03, "interface_energy_J_per_m2": -0.97, "rough_electron_barriers_at_the_semiconductors_upper_and_lower_faces_from_the_field_in_its_middle_eV": [0.53, 0.71], "depth_of_the_deepest_atom_whose_bonding_differs_from_the_bulks_angstrom": 4.1, "k_mesh": [4, 4, 1], "largest_force_eV_per_angstrom": 0.116, "relaxation_settled": true, "thickest_mixed_layer_angstrom": 4.1, "contact_atoms": 82, "contact_atoms_over_3.6_angstrom_from_the_semiconductors": 38, "structure_from_the_learned_potential": {"lattice_angstrom": [[-2.007, 10.427, 0.0], [-8.027, -6.951, 0.0], [-0.428, -4.948, 39.263]], "species": ["Zr", "Zr", "Zr", "Zr", "Ni", "Ni", "Ni", "Ni", "Ni", "Ni", "Ni", "Ni", "Zr", "Zr", "Zr", "Zr", "Ge", "Ge", "Ge", "Ge", "Zr", "Zr", "Zr", "Zr", "Ge", "Ge", "Ge", "Zr", "Ge", "Zr", "Zr", "Ge", "Ge", "Ge", "Ge", "Ge", "Zr", "Ge", "Ge", "Ge", "Ge", "Ge", "Ge", "Ge", "Ge", "Ge", "Ge", "Ge", "Ge", "Ge", "Ge", "Ge", "Ge", "Ge", "Ge", "Ge", "Ge", "Ge", "Ge", "Ge", "Ge", "Ge", "Ge", "Ge", "Ge", "Ge", "Ge", "Ge", "Ge", "Ge", "Ge", "Ge", "Ge", "Ge", "Ge", "Ge", "Ge", "Ge", "Ge", "Ge", "Ge", "Ge", "Ge", "Ge", "Ge", "Ge", "Ge", "Ge", "Ge", "Ge", "Ge", "Ge", "Ge", "Ge", "Ge", "Ge", "Ge", "Ge", "Ge", "Ge", "Ge", "Ge", "Ge", "Ge", "Ge", "Ge", "Ge", "Ge", "Ge", "Ge", "Ge", "Ge", "Ge", "Ge", "Ge", "Ge", "Ge", "Ge", "Ge", "Zr", "Ni", "Ge", "Zr", "Zr", "Zr", "Ge", "Ge", "Zr", "Ge", "Ge", "Zr", "Zr", "Zr", "Zr", "Ge", "Ge", "Ge", "Ge", "Zr", "Zr", "Zr", "Zr", "Ni", "Ni", "Ni", "Ni", "Ni", "Ni", "Ni", "Ni", "Zr", "Zr", "Zr", "Zr", "Zr", "Zr", "Zr", "Zr", "Zr", "Zr", "Zr", "Zr", "Zr", "Zr", "Zr", "Zr", "Ni", "Ni", "Ni", "Ni", "Ni", "Ni", "Ni", "Ni", "Zr", "Zr", "Zr", "Zr", "Zr", "Zr", "Zr", "Zr", "Zr", "Zr", "Zr", "Zr"], "cartesian_positions_angstrom": [[-3.823, 7.855, -16.569], [-6.668, -0.848, -16.579], [-2.784, 2.66, -16.446], [-7.822, 4.391, -16.421], [-7.276, 1.833, -15.799], [-4.321, -1.734, -15.733], [-3.261, 5.212, -15.716], [-9.31, 0.089, -15.716], [-2.292, -0.014, -15.63], [-8.243, -5.183, -15.622], [-6.258, -3.45, -15.564], [-5.212, 3.508, -15.548], [-8.731, -2.472, -14.894], [-5.758, 6.088, -14.762], [-1.904, 9.561, -14.788], [-4.663, 0.865, -14.592], [-7.455, 0.172, -14.177], [-2.955, 6.789, -13.985], [-1.903, 1.72, -13.922], [-2.892, -1.628, -13.854], [-6.812, 2.98, -13.497], [-5.752, -1.904, -13.329], [-6.838, -4.856, -13.237], [-3.545, 4.015, -13.213], [-9.151, 3.016, -12.247], [-8.531, -2.721, -12.211], [-6.153, 5.201, -12.111], [-9.01, 0.113, -11.919], [-6.198, 0.424, -11.846], [-3.324, 0.061, -11.632], [-4.31, 7.094, -11.564], [-0.922, 1.458, -11.551], [-4.913, 2.481, -11.365], [-5.158, -3.22, -11.007], [-2.438, 4.85, -10.777], [-2.821, 9.199, -10.672], [-7.574, 2.348, -10.154], [-3.977, -0.037, -8.859], [-8.118, -0.017, -8.82], [-4.06, 6.975, -8.755], [-1.975, 3.601, -8.662], [-5.887, -3.458, -8.652], [-5.79, 3.489, -8.596], [-2.049, 10.318, -8.518], [-7.96, 4.617, -7.851], [-2.062, 1.198, -7.849], [-5.958, 1.088, -7.838], [-7.938, -2.296, -7.852], [-3.944, -2.259, -7.754], [-2.051, 8.0, -7.716], [-3.921, 4.747, -7.723], [-8.027, -2.317, -5.325], [-2.007, 8.11, -5.325], [-6.02, 1.158, -5.325], [-8.027, 4.634, -5.325], [-2.007, 1.158, -5.325], [-4.013, 4.634, -5.325], [-4.013, -2.317, -5.325], [-6.02, -1.158, -4.506], [-8.027, 2.317, -4.506], [-4.013, 2.317, -4.506], [-6.02, 5.793, -4.506], [-8.027, -4.634, -4.506], [-2.007, 5.793, -4.506], [-2.007, -1.158, -4.506], [-6.02, -1.158, -2.048], [-8.027, 2.317, -2.048], [-4.013, 2.317, -2.048], [-6.02, 5.793, -2.048], [-8.027, -4.634, -2.048], [-2.007, 5.793, -2.048], [-2.007, -1.158, -2.048], [-4.013, 0.0, -1.229], [-6.02, 3.476, -1.229], [-2.007, 3.476, -1.229], [-4.013, 6.951, -1.229], [-6.02, -3.476, -1.229], [-8.027, 0.0, -1.229], [-2.007, 10.427, -1.229], [-4.013, 0.0, 1.229], [-6.02, 3.476, 1.229], [-2.007, 3.476, 1.229], [-4.013, 6.951, 1.229], [-6.02, -3.476, 1.229], [-8.027, 0.0, 1.229], [0.0, 0.0, 1.229], [-2.007, 1.158, 2.048], [-4.013, 4.634, 2.048], [-8.027, -2.317, 2.048], [-2.007, 8.11, 2.048], [-4.013, -2.317, 2.048], [-6.02, 1.158, 2.048], [-8.027, 4.634, 2.048], [-2.007, 1.158, 4.506], [-4.013, 4.634, 4.506], [-8.027, -2.317, 4.506], [-2.007, 8.11, 4.506], [-4.013, -2.317, 4.506], [-6.02, 1.158, 4.506], [-8.027, 4.634, 4.506], [-8.027, -4.634, 5.325], [-2.007, 5.793, 5.325], [-6.02, -1.158, 5.325], [-8.027, 2.317, 5.325], [-2.007, -1.158, 5.325], [-4.013, 2.317, 5.325], [-6.02, 5.793, 5.325], [-5.957, -1.259, 7.728], [-9.127, 2.972, 7.64], [-1.81, 5.648, 7.728], [-1.644, -1.059, 7.78], [-7.998, -5.005, 7.796], [-3.91, 2.33, 7.831], [-5.932, 5.571, 7.859], [-7.907, 0.156, 8.248], [-3.853, 6.926, 8.466], [-4.197, -0.056, 8.938], [-5.959, 3.139, 9.096], [-5.138, -3.16, 9.205], [-7.917, -2.653, 9.333], [-7.981, 2.051, 9.492], [-2.656, 3.96, 9.424], [-1.943, 1.135, 9.723], [-8.166, 4.826, 9.841], [-2.008, 7.034, 10.549], [-9.877, 2.903, 10.585], [-3.471, -2.128, 10.708], [-4.814, 5.422, 10.729], [-7.255, -0.252, 10.774], [-4.252, 2.651, 11.03], [-7.162, 2.387, 11.998], [-4.737, 0.099, 11.932], [-6.082, -2.884, 11.973], [-1.48, 3.525, 12.027], [-2.053, 0.597, 12.581], [-6.72, 5.204, 12.596], [-2.146, 8.786, 12.786], [-2.981, 5.674, 12.795], [-7.35, -5.778, 13.153], [-3.045, -2.432, 13.356], [-8.222, -0.564, 13.398], [-4.27, 3.05, 13.681], [-7.742, -3.157, 14.126], [-5.635, -1.431, 14.165], [-4.808, 5.562, 14.343], [-3.658, 0.294, 14.352], [-1.686, 2.128, 14.371], [-6.778, 3.732, 14.42], [-8.589, 2.048, 14.429], [-2.674, 7.284, 14.511], [-5.309, -3.999, 15.086], [-6.167, 1.122, 15.105], [-1.169, -0.507, 15.193], [-2.155, 4.649, 15.249], [-4.184, -1.157, 16.577], [-8.209, -4.592, 16.624], [-5.219, 4.084, 16.693], [-9.176, 0.586, 16.711], [-7.208, -1.712, 16.612], [-3.212, 1.786, 16.682], [-8.243, 3.525, 16.673], [-4.224, 6.982, 16.66], [-5.227, -3.994, 18.161], [-1.196, -0.551, 18.209], [-6.195, 1.146, 18.19], [-2.179, 4.67, 18.233], [-7.703, -3.145, 18.974], [-3.704, 0.299, 18.955], [-8.711, 2.045, 18.981], [-4.712, 5.544, 18.968], [-5.706, -1.421, 18.955], [-1.682, 2.056, 18.962], [-6.713, 3.792, 18.96], [-2.701, 7.268, 18.991], [-8.203, -0.563, 19.759], [-4.201, 2.912, 19.719], [-7.204, -5.747, 19.695], [-3.213, -2.287, 19.736], [-6.176, -2.862, 21.3], [-2.172, 0.587, 21.269], [-7.196, 2.312, 21.258], [-3.21, 5.802, 21.31], [-1.221, 3.512, 21.271], [-5.204, 0.033, 21.29], [-2.205, 8.704, 21.312], [-6.208, 5.256, 21.255]]}, "structure_relaxed_in_r2scan": {"lattice_angstrom": [[-2.007, 10.427, 0.0], [-8.027, -6.951, 0.0], [-0.435, -4.943, 39.209]], "species": ["Zr", "Zr", "Zr", "Zr", "Ni", "Ni", "Ni", "Ni", "Ni", "Ni", "Ni", "Ni", "Zr", "Zr", "Zr", "Zr", "Ge", "Ge", "Ge", "Ge", "Zr", "Zr", "Zr", "Zr", "Ge", "Ge", "Ge", "Zr", "Ge", "Zr", "Zr", "Ge", "Ge", "Ge", "Ge", "Ge", "Zr", "Ge", "Ge", "Ge", "Ge", "Ge", "Ge", "Ge", "Ge", "Ge", "Ge", "Ge", "Ge", "Ge", "Ge", "Ge", "Ge", "Ge", "Ge", "Ge", "Ge", "Ge", "Ge", "Ge", "Ge", "Ge", "Ge", "Ge", "Ge", "Ge", "Ge", "Ge", "Ge", "Ge", "Ge", "Ge", "Ge", "Ge", "Ge", "Ge", "Ge", "Ge", "Ge", "Ge", "Ge", "Ge", "Ge", "Ge", "Ge", "Ge", "Ge", "Ge", "Ge", "Ge", "Ge", "Ge", "Ge", "Ge", "Ge", "Ge", "Ge", "Ge", "Ge", "Ge", "Ge", "Ge", "Ge", "Ge", "Ge", "Ge", "Ge", "Ge", "Ge", "Ge", "Ge", "Ge", "Ge", "Ge", "Ge", "Ge", "Ge", "Ge", "Ge", "Zr", "Ni", "Ge", "Zr", "Zr", "Zr", "Ge", "Ge", "Zr", "Ge", "Ge", "Zr", "Zr", "Zr", "Zr", "Ge", "Ge", "Ge", "Ge", "Zr", "Zr", "Zr", "Zr", "Ni", "Ni", "Ni", "Ni", "Ni", "Ni", "Ni", "Ni", "Zr", "Zr", "Zr", "Zr", "Zr", "Zr", "Zr", "Zr", "Zr", "Zr", "Zr", "Zr", "Zr", "Zr", "Zr", "Zr", "Ni", "Ni", "Ni", "Ni", "Ni", "Ni", "Ni", "Ni", "Zr", "Zr", "Zr", "Zr", "Zr", "Zr", "Zr", "Zr", "Zr", "Zr", "Zr", "Zr"], "cartesian_positions_angstrom": [[-3.784, 7.864, -16.599], [-6.643, -0.882, -16.588], [-2.793, 2.662, -16.483], [-7.807, 4.4, -16.487], [-7.268, 1.819, -15.788], [-4.287, -1.726, -15.724], [-3.244, 5.21, -15.703], [-9.3, 0.074, -15.729], [-2.26, -0.01, -15.626], [-8.24, -5.173, -15.632], [-6.246, -3.419, -15.566], [-5.201, 3.497, -15.554], [-8.739, -2.473, -14.897], [-5.719, 6.12, -14.834], [-1.825, 9.556, -14.828], [-4.678, 0.864, -14.637], [-7.451, 0.156, -14.166], [-2.939, 6.802, -13.981], [-1.914, 1.729, -13.94], [-2.838, -1.603, -13.845], [-6.828, 2.982, -13.5], [-5.655, -1.886, -13.306], [-6.839, -4.838, -13.303], [-3.549, 3.993, -13.219], [-9.147, 3.054, -12.243], [-8.55, -2.71, -12.22], [-6.18, 5.304, -12.22], [-8.988, 0.116, -11.869], [-6.208, 0.457, -11.839], [-3.347, 0.148, -11.654], [-4.282, 7.125, -11.548], [-0.93, 1.514, -11.558], [-5.001, 2.596, -11.304], [-5.239, -3.254, -10.996], [-2.469, 4.832, -10.781], [-2.8, 9.232, -10.674], [-7.648, 2.31, -10.096], [-3.981, -0.04, -8.887], [-8.104, -0.072, -8.836], [-4.05, 6.961, -8.755], [-1.996, 3.589, -8.659], [-5.91, -3.486, -8.633], [-5.792, 3.442, -8.605], [-2.06, 10.311, -8.501], [-7.953, 4.584, -7.84], [-2.079, 1.192, -7.843], [-5.966, 1.048, -7.82], [-7.962, -2.325, -7.832], [-3.95, -2.271, -7.759], [-2.024, 7.986, -7.712], [-3.932, 4.733, -7.717], [-8.027, -2.317, -5.325], [-2.007, 8.11, -5.325], [-6.02, 1.158, -5.325], [-8.027, 4.634, -5.325], [-2.007, 1.158, -5.325], [-4.013, 4.634, -5.325], [-4.013, -2.317, -5.325], [-6.02, -1.158, -4.506], [-8.027, 2.317, -4.506], [-4.013, 2.317, -4.506], [-6.02, 5.793, -4.506], [-8.027, -4.634, -4.506], [-2.007, 5.793, -4.506], [-2.007, -1.158, -4.506], [-6.02, -1.158, -2.048], [-8.027, 2.317, -2.048], [-4.013, 2.317, -2.048], [-6.02, 5.793, -2.048], [-8.027, -4.634, -2.048], [-2.007, 5.793, -2.048], [-2.007, -1.158, -2.048], [-4.013, 0.0, -1.229], [-6.02, 3.476, -1.229], [-2.007, 3.476, -1.229], [-4.013, 6.951, -1.229], [-6.02, -3.476, -1.229], [-8.027, 0.0, -1.229], [-2.007, 10.427, -1.229], [-4.013, 0.0, 1.229], [-6.02, 3.476, 1.229], [-2.007, 3.476, 1.229], [-4.013, 6.951, 1.229], [-6.02, -3.476, 1.229], [-8.027, 0.0, 1.229], [0.0, 0.0, 1.229], [-2.007, 1.158, 2.048], [-4.013, 4.634, 2.048], [-8.027, -2.317, 2.048], [-2.007, 8.11, 2.048], [-4.013, -2.317, 2.048], [-6.02, 1.158, 2.048], [-8.027, 4.634, 2.048], [-2.007, 1.158, 4.506], [-4.013, 4.634, 4.506], [-8.027, -2.317, 4.506], [-2.007, 8.11, 4.506], [-4.013, -2.317, 4.506], [-6.02, 1.158, 4.506], [-8.027, 4.634, 4.506], [-8.027, -4.634, 5.325], [-2.007, 5.793, 5.325], [-6.02, -1.158, 5.325], [-8.027, 2.317, 5.325], [-2.007, -1.158, 5.325], [-4.013, 2.317, 5.325], [-6.02, 5.793, 5.325], [-5.951, -1.229, 7.735], [-9.052, 2.922, 7.604], [-1.813, 5.651, 7.73], [-1.575, -1.01, 7.756], [-8.051, -5.069, 7.788], [-3.93, 2.369, 7.845], [-5.926, 5.616, 7.849], [-7.915, 0.137, 8.259], [-3.856, 6.983, 8.472], [-4.22, -0.028, 9.002], [-5.993, 3.134, 9.074], [-5.179, -3.15, 9.209], [-7.925, -2.673, 9.393], [-7.992, 2.023, 9.512], [-2.654, 3.957, 9.419], [-1.961, 1.116, 9.731], [-8.183, 4.802, 9.795], [-1.973, 6.993, 10.567], [-9.904, 2.885, 10.559], [-3.483, -2.161, 10.734], [-4.838, 5.391, 10.672], [-7.224, -0.223, 10.78], [-4.278, 2.62, 11.057], [-7.168, 2.388, 12.011], [-4.752, 0.102, 11.982], [-6.102, -2.876, 11.972], [-1.499, 3.512, 12.017], [-2.067, 0.603, 12.585], [-6.711, 5.205, 12.581], [-2.13, 8.786, 12.783], [-3.0, 5.651, 12.783], [-7.379, -5.776, 13.087], [-3.06, -2.451, 13.364], [-8.22, -0.564, 13.384], [-4.288, 3.058, 13.711], [-7.756, -3.153, 14.156], [-5.629, -1.468, 14.193], [-4.813, 5.576, 14.372], [-3.645, 0.292, 14.371], [-1.683, 2.124, 14.364], [-6.795, 3.735, 14.425], [-8.592, 2.052, 14.445], [-2.679, 7.283, 14.492], [-5.341, -4.038, 15.099], [-6.159, 1.124, 15.148], [-1.151, -0.5, 15.203], [-2.16, 4.646, 15.272], [-4.191, -1.159, 16.565], [-8.224, -4.59, 16.617], [-5.219, 4.081, 16.712], [-9.202, 0.57, 16.695], [-7.187, -1.708, 16.6], [-3.22, 1.801, 16.681], [-8.226, 3.495, 16.682], [-4.222, 7.004, 16.651], [-5.24, -4.009, 18.148], [-1.203, -0.548, 18.194], [-6.185, 1.135, 18.189], [-2.177, 4.674, 18.219], [-7.696, -3.147, 18.946], [-3.7, 0.29, 18.945], [-8.717, 2.049, 18.95], [-4.714, 5.546, 18.933], [-5.7, -1.434, 18.942], [-1.675, 2.047, 18.96], [-6.722, 3.783, 18.945], [-2.713, 7.276, 18.961], [-8.206, -0.555, 19.711], [-4.197, 2.916, 19.678], [-7.206, -5.759, 19.684], [-3.217, -2.298, 19.695], [-6.201, -2.866, 21.276], [-2.167, 0.584, 21.232], [-7.19, 2.318, 21.221], [-3.202, 5.802, 21.265], [-1.207, 3.537, 21.212], [-5.209, 0.039, 21.251], [-2.197, 8.7, 21.268], [-6.193, 5.263, 21.214]]}}, {"contact_face": "(211)", "contact_strains_percent": [0.8, -4.2], "area_angstrom2": 83.7, "formula": "Ge86Ni20Zr45", "electron_barrier_eV": 0.44, "hole_barrier_eV": 0.21, "interface_energy_J_per_m2": -0.74, "rough_electron_barriers_at_the_semiconductors_upper_and_lower_faces_from_the_field_in_its_middle_eV": [0.61, 0.27], "depth_of_the_deepest_atom_whose_bonding_differs_from_the_bulks_angstrom": 4.2, "k_mesh": [4, 4, 1], "largest_force_eV_per_angstrom": 0.078, "relaxation_settled": true, "thickest_mixed_layer_angstrom": 3.1, "contact_atoms": 65, "contact_atoms_over_3.6_angstrom_from_the_semiconductors": 27, "structure_from_the_learned_potential": {"lattice_angstrom": [[-4.013, -6.951, 0.0], [8.027, -6.951, 0.0], [-1.547, -1.355, 36.99]], "species": ["Ni", "Ni", "Zr", "Zr", "Zr", "Zr", "Zr", "Zr", "Zr", "Zr", "Ni", "Ni", "Ge", "Ge", "Ge", "Ni", "Ge", "Ni", "Ge", "Ge", "Zr", "Zr", "Ge", "Zr", "Zr", "Zr", "Ge", "Ge", "Zr", "Zr", "Ge", "Ge", "Ge", "Ge", "Ge", "Ge", "Ge", "Ge", "Ge", "Ge", "Ge", "Ge", "Ge", "Ge", "Ge", "Ge", "Ge", "Ge", "Ge", "Ge", "Ge", "Ge", "Ge", "Ge", "Ge", "Ge", "Ge", "Ge", "Ge", "Ge", "Ge", "Ge", "Ge", "Ge", "Ge", "Ge", "Ge", "Ge", "Ge", "Ge", "Ge", "Ge", "Ge", "Ge", "Ge", "Ge", "Ge", "Ge", "Ge", "Ge", "Ge", "Ge", "Ge", "Ge", "Ge", "Ge", "Ge", "Ge", "Ge", "Ge", "Ge", "Ge", "Ge", "Ge", "Ge", "Ge", "Ge", "Ge", "Ge", "Ge", "Ge", "Ge", "Zr", "Ge", "Zr", "Ge", "Zr", "Zr", "Ge", "Ge", "Zr", "Zr", "Ni", "Ge", "Ni", "Ni", "Zr", "Ni", "Zr", "Zr", "Zr", "Zr", "Zr", "Zr", "Zr", "Ni", "Ni", "Ni", "Ni", "Zr", "Zr", "Zr", "Zr", "Zr", "Zr", "Zr", "Zr", "Ni", "Ni", "Ni", "Ni", "Zr", "Zr", "Zr", "Zr", "Zr", "Zr", "Zr", "Zr", "Ni", "Ni"], "cartesian_positions_angstrom": [[-0.528, -1.855, -15.876], [3.517, -5.28, -15.739], [-0.791, -6.334, -15.536], [3.155, -9.868, -15.502], [1.203, -3.831, -15.176], [3.929, -13.197, -15.062], [0.052, -9.668, -15.026], [5.169, -7.404, -15.12], [1.975, -7.104, -14.729], [-2.132, -3.741, -14.506], [-2.372, -8.308, -14.328], [5.554, -4.948, -14.306], [-0.692, -1.593, -13.561], [3.43, -5.281, -13.201], [-2.038, -6.236, -13.142], [4.293, -8.827, -13.067], [3.475, -11.27, -13.066], [-0.176, -7.818, -12.903], [1.893, -9.104, -12.818], [2.494, -2.976, -12.733], [0.157, -4.637, -12.427], [5.702, -6.783, -11.976], [6.417, -9.603, -11.336], [0.948, -1.27, -11.353], [2.121, -6.806, -11.183], [4.954, -12.05, -10.892], [-0.697, -6.704, -10.809], [2.095, -11.408, -10.697], [0.144, -9.404, -10.516], [3.704, -9.254, -10.502], [1.954, -3.462, -8.99], [4.111, -6.887, -8.954], [0.021, -0.043, -8.869], [5.969, -10.475, -8.66], [0.162, -7.001, -8.484], [1.994, -10.436, -8.355], [2.162, -5.717, -7.872], [0.017, -2.341, -7.891], [-2.011, -5.887, -7.801], [6.08, -5.91, -7.81], [-0.126, -9.322, -7.714], [4.059, -9.17, -7.729], [0.0, -2.317, -5.325], [6.02, -5.793, -5.325], [0.0, -9.268, -5.325], [-2.007, -5.793, -5.325], [4.013, -9.268, -5.325], [2.007, -5.793, -5.325], [-2.007, -8.11, -4.506], [4.013, -11.585, -4.506], [2.007, -8.11, -4.506], [0.0, -4.634, -4.506], [6.02, -8.11, -4.506], [4.013, -4.634, -4.506], [-2.007, -8.11, -2.048], [4.013, -11.585, -2.048], [2.007, -8.11, -2.048], [0.0, -4.634, -2.048], [6.02, -8.11, -2.048], [4.013, -4.634, -2.048], [0.0, -6.951, -1.229], [-2.007, -3.476, -1.229], [4.013, -6.951, -1.229], [2.007, -3.476, -1.229], [0.0, 0.0, -1.229], [2.007, -10.427, -1.229], [0.0, -6.951, 1.229], [6.02, -10.427, 1.229], [4.013, -6.951, 1.229], [2.007, -3.476, 1.229], [8.027, -6.951, 1.229], [2.007, -10.427, 1.229], [2.007, -5.793, 2.048], [0.0, -2.317, 2.048], [6.02, -5.793, 2.048], [0.0, -9.268, 2.048], [-2.007, -5.793, 2.048], [4.013, -9.268, 2.048], [2.007, -5.793, 4.506], [0.0, -2.317, 4.506], [6.02, -5.793, 4.506], [0.0, -9.268, 4.506], [-2.007, -5.793, 4.506], [4.013, -9.268, 4.506], [4.013, -4.634, 5.325], [-2.007, -8.11, 5.325], [4.013, -11.585, 5.325], [2.007, -8.11, 5.325], [0.0, -4.634, 5.325], [6.02, -8.11, 5.325], [-0.08, -4.681, 7.729], [6.023, -8.229, 7.754], [4.038, -11.587, 7.801], [-1.866, -8.134, 7.802], [4.113, -4.564, 7.854], [1.914, -8.141, 7.866], [3.985, -6.945, 8.498], [0.066, -0.109, 8.508], [1.959, -3.544, 8.545], [-1.999, -3.559, 8.776], [2.115, -10.417, 8.904], [-0.015, -6.848, 8.984], [6.384, -6.069, 10.357], [4.482, -8.023, 10.706], [-2.424, -8.028, 10.798], [1.1, -3.786, 10.839], [2.57, -6.174, 11.222], [6.59, -9.544, 11.329], [4.711, -12.003, 11.576], [0.474, -8.338, 11.634], [2.87, -9.857, 11.696], [-0.623, -5.815, 11.773], [3.053, -3.315, 12.083], [4.804, -4.904, 12.159], [7.563, -7.306, 12.224], [-2.716, -6.428, 13.496], [4.74, -7.563, 13.479], [1.058, -9.861, 13.542], [0.81, -3.958, 13.598], [1.566, -7.269, 14.017], [5.56, -10.793, 14.02], [2.833, -12.102, 13.998], [-1.234, -8.41, 13.992], [-0.481, -1.404, 14.562], [3.54, -4.891, 14.562], [3.251, -9.437, 14.633], [-0.659, -5.856, 14.709], [5.382, -8.846, 15.964], [1.414, -5.336, 16.028], [1.088, -9.88, 16.247], [-2.919, -6.396, 16.237], [5.844, -6.258, 16.641], [1.849, -2.75, 16.66], [3.134, -7.423, 16.672], [-0.873, -3.925, 16.691], [3.88, -10.732, 17.055], [-0.117, -7.233, 17.084], [-0.456, -1.339, 17.341], [3.562, -4.821, 17.341], [-2.315, -7.748, 18.622], [1.697, -11.248, 18.628], [5.387, -8.8, 18.863], [1.392, -5.316, 18.898], [-1.914, -5.146, 19.216], [2.117, -8.641, 19.231], [3.407, -13.274, 19.364], [-0.571, -9.808, 19.331], [0.184, -2.683, 19.74], [4.185, -6.193, 19.742], [-0.185, -7.182, 19.934], [3.809, -10.702, 19.943]]}, "structure_relaxed_in_r2scan": {"lattice_angstrom": [[-4.013, -6.951, 0.0], [8.027, -6.951, 0.0], [-1.524, -1.292, 36.978]], "species": ["Ni", "Ni", "Zr", "Zr", "Zr", "Zr", "Zr", "Zr", "Zr", "Zr", "Ni", "Ni", "Ge", "Ge", "Ge", "Ni", "Ge", "Ni", "Ge", "Ge", "Zr", "Zr", "Ge", "Zr", "Zr", "Zr", "Ge", "Ge", "Zr", "Zr", "Ge", "Ge", "Ge", "Ge", "Ge", "Ge", "Ge", "Ge", "Ge", "Ge", "Ge", "Ge", "Ge", "Ge", "Ge", "Ge", "Ge", "Ge", "Ge", "Ge", "Ge", "Ge", "Ge", "Ge", "Ge", "Ge", "Ge", "Ge", "Ge", "Ge", "Ge", "Ge", "Ge", "Ge", "Ge", "Ge", "Ge", "Ge", "Ge", "Ge", "Ge", "Ge", "Ge", "Ge", "Ge", "Ge", "Ge", "Ge", "Ge", "Ge", "Ge", "Ge", "Ge", "Ge", "Ge", "Ge", "Ge", "Ge", "Ge", "Ge", "Ge", "Ge", "Ge", "Ge", "Ge", "Ge", "Ge", "Ge", "Ge", "Ge", "Ge", "Ge", "Zr", "Ge", "Zr", "Ge", "Zr", "Zr", "Ge", "Ge", "Zr", "Zr", "Ni", "Ge", "Ni", "Ni", "Zr", "Ni", "Zr", "Zr", "Zr", "Zr", "Zr", "Zr", "Zr", "Ni", "Ni", "Ni", "Ni", "Zr", "Zr", "Zr", "Zr", "Zr", "Zr", "Zr", "Zr", "Ni", "Ni", "Ni", "Ni", "Zr", "Zr", "Zr", "Zr", "Zr", "Zr", "Zr", "Zr", "Ni", "Ni"], "cartesian_positions_angstrom": [[-0.518, -1.875, -15.868], [3.512, -5.294, -15.738], [-0.784, -6.366, -15.561], [3.132, -9.876, -15.518], [1.22, -3.842, -15.173], [3.94, -13.173, -15.03], [0.048, -9.652, -15.056], [5.182, -7.408, -15.118], [1.976, -7.106, -14.749], [-2.114, -3.753, -14.502], [-2.384, -8.327, -14.336], [5.536, -4.951, -14.305], [-0.683, -1.587, -13.576], [3.39, -5.255, -13.198], [-2.003, -6.264, -13.167], [4.282, -8.788, -13.034], [3.475, -11.22, -13.094], [-0.16, -7.835, -12.894], [1.901, -9.099, -12.814], [2.497, -2.968, -12.729], [0.176, -4.666, -12.424], [5.731, -6.81, -11.951], [6.407, -9.618, -11.388], [0.934, -1.278, -11.354], [2.141, -6.814, -11.156], [4.951, -12.056, -10.979], [-0.707, -6.715, -10.824], [2.128, -11.415, -10.729], [0.172, -9.402, -10.528], [3.711, -9.261, -10.474], [1.886, -3.442, -8.987], [4.121, -6.868, -8.954], [0.038, -0.029, -8.85], [5.917, -10.479, -8.674], [0.164, -7.023, -8.51], [1.98, -10.398, -8.382], [2.156, -5.698, -7.869], [-0.052, -2.336, -7.87], [-1.992, -5.872, -7.79], [6.095, -5.868, -7.808], [-0.164, -9.346, -7.714], [4.05, -9.152, -7.712], [0.0, -2.317, -5.325], [6.02, -5.793, -5.325], [0.0, -9.268, -5.325], [-2.007, -5.793, -5.325], [4.013, -9.268, -5.325], [2.007, -5.793, -5.325], [-2.007, -8.11, -4.506], [4.013, -11.585, -4.506], [2.007, -8.11, -4.506], [0.0, -4.634, -4.506], [6.02, -8.11, -4.506], [4.013, -4.634, -4.506], [-2.007, -8.11, -2.048], [4.013, -11.585, -2.048], [2.007, -8.11, -2.048], [0.0, -4.634, -2.048], [6.02, -8.11, -2.048], [4.013, -4.634, -2.048], [0.0, -6.951, -1.229], [-2.007, -3.476, -1.229], [4.013, -6.951, -1.229], [2.007, -3.476, -1.229], [0.0, 0.0, -1.229], [2.007, -10.427, -1.229], [0.0, -6.951, 1.229], [6.02, -10.427, 1.229], [4.013, -6.951, 1.229], [2.007, -3.476, 1.229], [8.027, -6.951, 1.229], [2.007, -10.427, 1.229], [2.007, -5.793, 2.048], [0.0, -2.317, 2.048], [6.02, -5.793, 2.048], [0.0, -9.268, 2.048], [-2.007, -5.793, 2.048], [4.013, -9.268, 2.048], [2.007, -5.793, 4.506], [0.0, -2.317, 4.506], [6.02, -5.793, 4.506], [0.0, -9.268, 4.506], [-2.007, -5.793, 4.506], [4.013, -9.268, 4.506], [4.013, -4.634, 5.325], [-2.007, -8.11, 5.325], [4.013, -11.585, 5.325], [2.007, -8.11, 5.325], [0.0, -4.634, 5.325], [6.02, -8.11, 5.325], [-0.076, -4.665, 7.73], [6.029, -8.221, 7.733], [4.061, -11.569, 7.797], [-1.856, -8.121, 7.81], [4.128, -4.556, 7.859], [1.899, -8.127, 7.86], [3.996, -6.957, 8.498], [0.064, -0.093, 8.497], [1.954, -3.548, 8.554], [-1.974, -3.514, 8.794], [2.126, -10.401, 8.914], [0.005, -6.806, 9.038], [6.382, -6.072, 10.338], [4.472, -8.056, 10.722], [-2.435, -7.989, 10.781], [1.113, -3.775, 10.873], [2.558, -6.234, 11.234], [6.61, -9.531, 11.401], [4.686, -11.999, 11.577], [0.439, -8.346, 11.64], [2.82, -9.863, 11.743], [-0.627, -5.805, 11.818], [3.066, -3.327, 12.085], [4.781, -4.926, 12.152], [7.528, -7.304, 12.218], [-2.743, -6.448, 13.468], [4.726, -7.573, 13.518], [1.018, -9.862, 13.564], [0.794, -3.96, 13.631], [1.541, -7.27, 13.998], [5.515, -10.806, 14.042], [2.813, -12.128, 14.033], [-1.264, -8.42, 14.023], [-0.5, -1.426, 14.579], [3.519, -4.928, 14.569], [3.243, -9.451, 14.648], [-0.662, -5.886, 14.702], [5.365, -8.84, 15.992], [1.409, -5.344, 16.039], [1.096, -9.883, 16.236], [-2.942, -6.4, 16.232], [5.841, -6.242, 16.652], [1.83, -2.759, 16.663], [3.13, -7.447, 16.648], [-0.882, -3.966, 16.676], [3.894, -10.753, 17.07], [-0.122, -7.264, 17.074], [-0.462, -1.362, 17.348], [3.561, -4.838, 17.334], [-2.316, -7.719, 18.619], [1.699, -11.22, 18.627], [5.395, -8.763, 18.868], [1.403, -5.31, 18.872], [-1.898, -5.109, 19.238], [2.144, -8.623, 19.234], [3.416, -13.27, 19.327], [-0.576, -9.792, 19.295], [0.204, -2.668, 19.686], [4.209, -6.18, 19.719], [-0.155, -7.168, 19.906], [3.828, -10.704, 19.956]]}}], "notes_on_the_results": {"notes": ["at electron barriers under 0.28 eV the Fermi level is inside r²SCAN's own conduction band, whose electrons may hold the barrier up", "at hole barriers under 0.02 eV the Fermi level is inside r²SCAN's own valence band, whose holes may hold the barrier up", "in all of its cells the two crystals have mixed, so the interface isn't abrupt: the barrier there is that of the mixed layer found, and not of the contact's own crystal and face, and the interface energy includes the heat of that reaction, as far as this thin cell and short search let it go", "the search could add or remove atoms at the chemical potentials given, as if from a reservoir, and the interface energy includes what that gained; had the two crystals been their only source, with pure elements left over, the same cells would give −0.73 J/m², or less if those elements reacted in turn"]}, "run_times": ["structure search with the learned potential PET-MAD, 5 runs (151 to 186 atoms): 577 to 892 s each on 16 vCPUs (AMD EPYC).", "r²SCAN relaxation in our DFT code (186 atoms): 300 s on 60 vCPUs (Intel Xeon).", "r²SCAN single point in our DFT code (186 atoms): 1,503 s on 60 vCPUs (Intel Xeon).", "r²SCAN relaxation in our DFT code (151 atoms): 347 s on 16 vCPUs (AMD EPYC).", "r²SCAN single point in our DFT code (151 atoms): 211 s on 60 vCPUs (Intel Xeon)."]}